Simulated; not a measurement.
{"series": "Ru(acac)* → Ru(CH3C(O)CC(CH3)O)* + H* (acac is acetylacetonate, C5H7O2), on the clean faces of conductors", "what_changes": "the face", "about": "These values are gathered from the members' own records, and the series may have further members that aren't given here. A pair of members is compared in the methods that have both. The methods disagree on it if two put it in opposite orders, each by more than any stated margin, and it's otherwise too close to tell if one is within that margin. Signs are counted likewise. A percentage is null where the mean size is within the margin. Agreement between methods doesn't show that they're right.", "quantities": [{"quantity": "the reaction's energy, in eV", "methods_and_checks": ["Plane-wave PAW DFT. rev-vdW-DF2 made the structures and vibrations, from starts that learned potentials proposed, and r²SCAN+rVV10, optB88-vdW and RPBE are single points on those structures. optB88-vdW is close kin to rev-vdW-DF2, so their agreement shows little, and RPBE has no dispersion, so it binds large fragments too weakly. A star marks what is adsorbed. Each fragment is alone in its cell on a clean face, where a film that grows is crowded and rough. Energies are electronic, with no zero-point energy unless they say so. Against 9 binding energies of H, O and small molecules on Ru, Rh and Ir, derived from measurements, the mean absolute error was 0.33 eV (29% of the mean size) in rev-vdW-DF2, 0.49 (43%) in r²SCAN+rVV10, 0.33 (29%) in optB88-vdW and 0.29 (25%) in RPBE. In rev-vdW-DF2, all of them were too strong. RPBE's error is mostly that of NH₃ and two alkanes, which it binds too weakly or not at all. In rev-vdW-DF2, 7 differences between them of over 0.2 eV (0.61 on average) were 25% off, and 100% had the right sign. So rev-vdW-DF2 missed our pass mark (0.2 eV and 25%, with differences under 50% off and 85% right in sign). Trends between faces are barely tested. No measured case had a halogen, a precursor or a large ligand, or was on Mo or a compound. In all 26 whole reactions that were checked against tabulated enthalpies (of metal halides, carbonyls and RuO₄), all four methods put the way from the gaseous precursor to the film too far uphill, by a mean 1.6 to 1.9 eV a molecule (47% to 57% of the mean size). Their spread doesn't show this error, and how it's shared among the steps is unknown."], "members": [{"member": "CsCl-type RuSi(110)", "rev-vdW-DF2": 0.1, "r²SCAN+rVV10": 0.12, "optB88-vdW": 0.28, "RPBE": 0.83}, {"member": "RuAl(100)", "rev-vdW-DF2": 0.7, "r²SCAN+rVV10": 0.93, "optB88-vdW": 0.64, "RPBE": 0.67}], "agreement": {"margin": 0.05, "all methods but RPBE": {"on_each_member's_sign": {"agree": 2, "disagree": 0}, "on_each_pair's_order": {"agree": 1, "disagree": 0}}, "all methods": {"on_each_member's_sign": {"agree": 2, "disagree": 0}, "on_each_pair's_order": {"agree": 0, "disagree": 1}}, "r²SCAN+rVV10 against rev-vdW-DF2": {"on_each_member's_sign": {"agree": 2, "disagree": 0}, "on_each_pair's_order": {"agree": 1, "disagree": 0}, "mean_difference": 0.125, "mean_absolute_difference_as_percent_of_the_mean_size": 31.3, "mean_absolute_difference_in_changes_between_members_as_percent_of_their_mean_size": 35.0}, "optB88-vdW against rev-vdW-DF2": {"on_each_member's_sign": {"agree": 2, "disagree": 0}, "on_each_pair's_order": {"agree": 1, "disagree": 0}, "mean_difference": 0.06, "mean_absolute_difference_as_percent_of_the_mean_size": 30.0, "mean_absolute_difference_in_changes_between_members_as_percent_of_their_mean_size": 40.0}, "RPBE against rev-vdW-DF2": {"on_each_member's_sign": {"agree": 2, "disagree": 0}, "on_each_pair's_order": {"agree": 0, "disagree": 1}, "mean_difference": 0.35, "mean_absolute_difference_as_percent_of_the_mean_size": 95.0, "mean_absolute_difference_in_changes_between_members_as_percent_of_their_mean_size": 126.7}}}, {"quantity": "the barrier, as the rise from the reactants to the highest of them, the top and the products, in eV", "methods_and_checks": ["Plane-wave PAW DFT. rev-vdW-DF2 made the structures and vibrations, from starts that learned potentials proposed, and r²SCAN+rVV10, optB88-vdW and RPBE are single points on those structures. optB88-vdW is close kin to rev-vdW-DF2, so their agreement shows little, and RPBE has no dispersion, so it binds large fragments too weakly. A star marks what is adsorbed. Each fragment is alone in its cell on a clean face, where a film that grows is crowded and rough. Energies are electronic, with no zero-point energy unless they say so. Against 15 barriers of small molecules on Ru, Rh, Ir and NiAl, derived from measurements (three are those of functionals that match molecular beams, one of them RPBE), the mean absolute error was 0.41 eV (46% of the mean size) in rev-vdW-DF2, 0.50 (55%) in r²SCAN+rVV10, 0.35 (39%) in optB88-vdW and 0.16 (18%) in RPBE. On average rev-vdW-DF2 put the 7 from the gas 0.56 eV (77%) too low, the 5 splittings on the surface 0.29 eV (31%) too low and the 3 recombinations 0.28 eV (22%) too high. In rev-vdW-DF2, 29 differences between them of over 0.2 eV (0.87 on average) were 58% off, and 86% had the right sign. So rev-vdW-DF2 missed our pass mark (0.2 eV and 25%, with differences under 50% off and 85% right in sign). RPBE met it. Trends between faces are barely tested. No measured case had a halogen, a precursor or a large ligand, or was on Mo or a silicide. In all 26 whole reactions that were checked against tabulated enthalpies (of metal halides, carbonyls and RuO₄), all four methods put the way from the gaseous precursor to the film too far uphill, by a mean 1.6 to 1.9 eV a molecule (47% to 57% of the mean size). Their spread doesn't show this error, and how it's shared among the steps is unknown."], "members": [{"member": "CsCl-type RuSi(110)", "rev-vdW-DF2": 0.99, "r²SCAN+rVV10": 1.11, "optB88-vdW": 1.03, "RPBE": 1.64}, {"member": "RuAl(100)", "rev-vdW-DF2": 1.26, "r²SCAN+rVV10": 1.39, "optB88-vdW": 1.32, "RPBE": 1.36}], "agreement": {"margin": 0.05, "all methods but RPBE": {"on_each_member's_sign": {"agree": 2, "disagree": 0}, "on_each_pair's_order": {"agree": 1, "disagree": 0}}, "all methods": {"on_each_member's_sign": {"agree": 2, "disagree": 0}, "on_each_pair's_order": {"agree": 0, "disagree": 1}}, "r²SCAN+rVV10 against rev-vdW-DF2": {"on_each_member's_sign": {"agree": 2, "disagree": 0}, "on_each_pair's_order": {"agree": 1, "disagree": 0}, "mean_difference": 0.125, "mean_absolute_difference_as_percent_of_the_mean_size": 11.1, "mean_absolute_difference_in_changes_between_members_as_percent_of_their_mean_size": 3.7}, "optB88-vdW against rev-vdW-DF2": {"on_each_member's_sign": {"agree": 2, "disagree": 0}, "on_each_pair's_order": {"agree": 1, "disagree": 0}, "mean_difference": 0.05, "mean_absolute_difference_as_percent_of_the_mean_size": 4.4, "mean_absolute_difference_in_changes_between_members_as_percent_of_their_mean_size": 7.4}, "RPBE against rev-vdW-DF2": {"on_each_member's_sign": {"agree": 2, "disagree": 0}, "on_each_pair's_order": {"agree": 0, "disagree": 1}, "mean_difference": 0.375, "mean_absolute_difference_as_percent_of_the_mean_size": 33.3, "mean_absolute_difference_in_changes_between_members_as_percent_of_their_mean_size": 203.7}}}]}